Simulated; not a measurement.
{"material": "amorphous SiO₂/largely crystalline HfO₂ with an oxide layer of 75% Lu and 25% W", "family": "dipole layers between amorphous silica and largely crystalline hafnia", "design": {"dopant": "W", "codopant": "Lu", "share": 75}, "added_cations_1e14_per_cm2": {"Lu": 5.44, "W": 1.81}, "method": "Learned potentials made this structure. NEP89 quenched the two films, and PET-MAD relaxed them, and then, with every mass set to 25 u, melted the middle of the stack at 5000 K, held it at 3200 K for 4.5 ps, cooled it to 1400 K in 9 ps and then to 100 K, and relaxed it. r²SCAN at 500 eV (PAW, Γ point, dipole correction) then relaxed it for up to 12 steps, towards 0.12 eV/Å. Atoms tagged 0 stayed where the potentials put them, and those tagged 2 moved as one body. The undoped stacks' and crystalline oxides' values were calculated beforehand in the DFT code, with the same PAW files. A threshold shift is the vacuum step of a blank, which is the same stack with a layer of HfO₂, less this stack's.", "check_against_measurements": "This method missed its check: for six elements, differences between mean shifts were 0.32 V off, where 0.25 was allowed and predicting no change gives 0.44. That supports a large change's direction, and not its size. The other quantities are unchecked. No measured shift was compared for Lu. No measured shift was compared for W.", "limits": "There is no silicon channel, gate metal or fixed charge, and the layer was put at the interface by hand. The potentials have no explicit long-range electrostatics. PET-MAD's energies favour large dipoles more than r²SCAN's do, so it probably exaggerates differences between layers. The slab's free faces can set its gap. The melt's height is fixed by an assumed volume for each oxide, which the added thickness mostly repeats.", "note": "This is one small glass. Its step scatters from glass to glass by 0.6 to 1.2 V, depending on the layer, so only the mean of many is a prediction. A state's shares are as the DFT code divides it among the atoms, and another division would give other shares.", "zero_of_the_shifts": "The blank only adds HfO₂ to HfO₂, which should shift nothing, yet its vacuum step lies 0.26 ± 0.05 V from that of the stack with no layer, for an unknown cause. So the zero of these shifts is unsure by about that much, and those from the blank were mostly more negative than the measured ones. This layer's mean shift is negative from the blank and positive from the stack with no layer, so the calculation doesn't show which way it moves a threshold.", "threshold_shift_of_all_cells_V": {"mean": -0.104, "standard_error": 0.07, "cells": 127, "mean_from_the_stack_with_no_layer": 0.164}, "r2SCAN": {"vacuum_step_hafnia_less_silica_eV": -0.771, "slab_gap_eV": 3.363, "highest_filled_state_shares": {"O": 0.91, "Si": 0.0, "Hf": 0.04, "W": 0.0, "Lu": 0.05}, "lowest_empty_state_shares": {"O": 0.41, "Si": 0.0, "Hf": 0.03, "W": 0.51, "Lu": 0.04}, "threshold_shift_V": -0.69, "largest_force_left_eV_per_angstrom": 0.099, "dopants": {"Lu": {"effective_coordination_number": 5.5, "oxygen_bond_angstrom": 2.207, "share_of_its_oxygens_on_Si": 0.32, "share_of_its_oxygens_on_Hf": 0.64}, "W": {"effective_coordination_number": 4.51, "oxygen_bond_angstrom": 1.845, "share_of_its_oxygens_on_Si": 0.0, "share_of_its_oxygens_on_Hf": 0.8}}, "Si_O_Si_bridges": 43, "oxygens_on_one_Si": 10, "O_O_bonds": 0}, "structure_from_the_learned_potentials": {"cell_angstrom": [10.5, 10.5, 30.0], "elements": "O Si O O O O O O O O O O O Si Si Si O O Si Si O O O O Si Si O Si Si O Si O Si O O O O Si O Si Si O O O Si O O O O O Si O O O O O O O Si O Si O Si O O Si Si Si Si O O O Hf O O Hf Hf O O O O O O O O O O O O Hf O O O Hf O Hf O O O O O O Hf O Hf O O Hf Hf Hf O O Hf O O O Hf Hf O O O O Hf O Hf Hf O Hf O Hf O Hf O O Hf Hf O O O Hf O O O Hf O W Lu O O O O O Lu W O Lu O O O Lu O Lu O Lu O O O", "tags": "01100111000100001100110111110001100100111000001010010110000111100011001111121122222111212221111211212221112211212222112211212122112221122211121211111111111111111111111", "positions_angstrom": [[9.02, 7.674, 6.321], [5.95, 7.036, 12.19], [4.614, 6.833, 13.086], [6.569, 7.898, 8.93], [5.704, 0.952, 7.972], [3.002, 8.949, 12.711], [9.162, 4.842, 12.52], [2.653, 1.749, 9.969], [7.184, 9.766, 6.383], [5.627, 4.313, 5.754], [6.888, 3.154, 7.639], [1.425, 3.31, 11.796], [9.786, 10.264, 6.28], [10.114, 6.482, 6.659], [3.222, 9.884, 6.601], [6.782, 3.162, 6.011], [0.727, 6.103, 11.042], [5.256, 6.548, 18.85], [4.653, 4.762, 7.02], [9.652, 3.538, 6.295], [5.762, 6.309, 10.726], [3.076, 6.97, 11.095], [3.261, 10.345, 8.153], [5.829, 2.69, 10.022], [7.696, 4.62, 13.108], [2.102, 6.315, 10.027], [1.919, 9.811, 10.4], [3.127, 7.329, 12.699], [9.175, 4.836, 8.917], [6.327, 1.685, 5.52], [5.993, 0.391, 6.448], [7.958, 10.45, 13.408], [1.911, 9.935, 12.03], [0.166, 2.249, 6.154], [3.303, 5.57, 6.596], [8.68, 6.338, 18.809], [5.41, 5.811, 7.986], [2.508, 6.942, 7.013], [2.342, 0.954, 12.452], [5.676, 2.457, 11.617], [7.854, 8.708, 9.663], [2.224, 7.022, 8.605], [3.272, 8.268, 6.52], [9.987, 6.098, 8.251], [8.67, 9.215, 6.811], [1.891, 0.118, 5.979], [8.594, 7.671, 10.635], [4.352, 3.371, 7.857], [5.956, 0.908, 11.987], [10.084, 5.055, 5.848], [0.534, 0.724, 6.683], [9.896, 4.113, 10.172], [1.067, 7.062, 6.301], [0.447, 9.61, 12.582], [6.723, 3.458, 12.391], [8.748, 9.251, 8.433], [8.274, 3.358, 5.439], [9.363, 3.619, 7.878], [5.638, 2.512, 8.445], [4.109, 2.842, 11.959], [6.98, 10.124, 12.126], [7.145, 6.192, 12.925], [0.832, 4.416, 10.786], [4.597, 10.316, 5.88], [0.81, 0.624, 8.312], [6.348, 6.304, 9.186], [2.659, 2.245, 11.526], [6.016, 4.148, 17.132], [2.168, 0.381, 9.202], [7.698, 5.417, 9.181], [6.891, 5.46, 16.993], [2.103, 4.698, 9.761], [1.926, 5.088, 20.424], [0.142, 8.865, 20.899], [8.855, 1.175, 18.83], [1.92, 0.741, 24.128], [1.673, 10.276, 20.41], [2.107, 2.924, 14.648], [3.669, 7.14, 24.56], [3.669, 9.947, 24.501], [7.168, 9.949, 24.508], [7.171, 1.89, 24.559], [3.67, 4.697, 24.506], [0.12, 0.936, 20.706], [0.803, 0.911, 15.826], [3.827, 3.53, 20.845], [8.91, 4.744, 22.552], [2.079, 3.758, 18.943], [8.919, 7.465, 22.744], [8.919, 0.743, 24.131], [5.418, 9.992, 22.547], [8.818, 3.807, 18.879], [5.473, 3.878, 18.699], [5.456, 10.39, 20.456], [3.476, 8.753, 20.67], [1.92, 5.992, 24.133], [0.181, 6.118, 20.448], [0.074, 4.655, 14.949], [8.909, 9.992, 22.546], [7.124, 3.587, 20.846], [7.168, 4.7, 24.514], [5.419, 4.744, 22.551], [5.421, 0.742, 24.132], [7.015, 2.801, 16.954], [5.4, 5.01, 20.466], [7.205, 0.88, 20.704], [3.67, 1.888, 24.558], [0.171, 3.328, 23.032], [8.937, 10.243, 20.383], [7.257, 2.314, 19.183], [1.917, 4.739, 22.55], [10.346, 3.1, 16.937], [3.672, 8.577, 23.03], [1.921, 2.213, 22.741], [5.42, 7.465, 22.747], [1.917, 9.988, 22.545], [0.71, 7.046, 15.18], [8.924, 5.053, 20.468], [0.168, 9.947, 24.498], [0.171, 7.14, 24.558], [5.396, 1.682, 14.514], [5.509, 8.946, 19.082], [0.17, 8.577, 23.028], [3.57, 0.805, 20.595], [7.17, 3.333, 23.035], [3.91, 2.427, 15.411], [7.171, 7.141, 24.561], [3.671, 3.328, 23.032], [0.144, 3.682, 20.899], [3.6, 2.286, 19.177], [0.172, 1.888, 24.557], [8.918, 5.994, 24.136], [5.422, 2.215, 22.746], [7.089, 6.157, 20.727], [7.144, 7.65, 19.329], [5.421, 5.993, 24.136], [8.92, 2.216, 22.744], [0.169, 4.698, 24.504], [6.274, 8.63, 12.28], [1.991, 10.278, 17.052], [5.44, 1.348, 18.987], [1.92, 7.462, 22.743], [7.2, 8.855, 20.954], [7.169, 8.582, 23.032], [3.724, 6.141, 20.724], [3.795, 7.664, 19.173], [10.055, 10.066, 14.345], [9.587, 1.976, 14.308], [3.512, 1.234, 16.884], [2.198, 6.747, 18.936], [3.37, 8.686, 17.738], [7.706, 4.127, 14.641], [0.14, 2.458, 19.117], [0.371, 2.888, 15.226], [2.011, 6.672, 13.653], [8.943, 4.994, 17.006], [7.555, 10.021, 10.595], [1.05, 9.441, 18.592], [1.905, 1.167, 18.763], [7.366, 2.072, 14.839], [1.186, 8.891, 15.687], [9.498, 6.884, 12.254], [0.011, 6.486, 16.94], [0.013, 7.584, 18.878], [4.684, 4.014, 16.228], [9.678, 7.767, 14.222], [8.693, 8.891, 18.879]]}, "structure_after_r2SCAN": {"cell_angstrom": [10.5, 10.5, 30.0], "elements": "O Si O O O O O O O O O O O Si Si Si O O Si Si O O O O Si Si O Si Si O Si O Si O O O O Si O Si Si O O O Si O O O O O Si O O O O O O O Si O Si O Si O O Si Si Si Si O O O Hf O O Hf Hf O O O O O O O O O O O O Hf O O O Hf O Hf O O O O O O Hf O Hf O O Hf Hf Hf O O Hf O O O Hf Hf O O O O Hf O Hf Hf O Hf O Hf O Hf O O Hf Hf O O O Hf O O O Hf O W Lu O O O O O Lu W O Lu O O O Lu O Lu O Lu O O O", "tags": "01100111000100001100110111110001100100111000001010010110000111100011001111121122222111212221111211212221112211212222112211212122112221122211121211111111111111111111111", "positions_angstrom": [[9.02, 7.674, 6.321], [5.751, 6.92, 12.203], [4.404, 6.754, 13.102], [6.569, 7.898, 8.93], [5.704, 0.952, 7.972], [2.854, 8.91, 12.744], [8.925, 4.794, 12.415], [2.653, 1.746, 9.946], [7.184, 9.766, 6.383], [5.627, 4.313, 5.754], [6.888, 3.154, 7.639], [1.406, 3.273, 11.742], [9.786, 10.264, 6.28], [10.114, 6.482, 6.659], [3.222, 9.884, 6.601], [6.782, 3.162, 6.011], [0.743, 6.018, 10.936], [4.574, 6.268, 18.656], [4.653, 4.762, 7.02], [9.652, 3.538, 6.295], [5.689, 6.249, 10.696], [3.022, 7.0, 11.071], [3.261, 10.345, 8.153], [5.823, 2.68, 10.03], [7.535, 4.545, 13.138], [2.132, 6.274, 9.994], [1.895, 9.798, 10.377], [2.937, 7.288, 12.695], [9.175, 4.836, 8.917], [6.327, 1.685, 5.52], [5.993, 0.391, 6.448], [7.685, 10.354, 13.407], [1.809, 9.903, 12.006], [0.166, 2.249, 6.154], [3.303, 5.57, 6.596], [8.035, 6.078, 18.619], [5.41, 5.811, 7.986], [2.508, 6.942, 7.013], [2.314, 0.902, 12.413], [5.587, 2.353, 11.6], [7.851, 8.687, 9.654], [2.224, 7.022, 8.605], [3.272, 8.268, 6.52], [9.987, 6.098, 8.251], [8.67, 9.215, 6.811], [1.891, 0.118, 5.979], [8.599, 7.629, 10.585], [4.352, 3.371, 7.857], [5.76, 0.772, 11.861], [10.084, 5.055, 5.848], [0.534, 0.724, 6.683], [9.911, 4.074, 10.143], [1.067, 7.062, 6.301], [0.318, 9.607, 12.489], [6.64, 3.218, 12.534], [8.748, 9.251, 8.433], [8.274, 3.358, 5.439], [9.363, 3.619, 7.878], [5.638, 2.512, 8.445], [4.054, 2.824, 11.94], [6.785, 10.003, 12.088], [6.831, 6.019, 13.006], [0.881, 4.345, 10.678], [4.597, 10.316, 5.88], [0.81, 0.624, 8.312], [6.348, 6.304, 9.186], [2.624, 2.199, 11.511], [5.373, 3.915, 16.955], [2.168, 0.381, 9.202], [7.698, 5.417, 9.181], [6.217, 5.245, 16.82], [2.172, 4.656, 9.694], [1.271, 4.79, 20.217], [-0.524, 8.586, 20.678], [8.209, 0.896, 18.599], [1.25, 0.439, 23.914], [1.024, 10.006, 20.215], [1.754, 2.509, 14.528], [2.999, 6.838, 24.345], [2.999, 9.644, 24.286], [6.498, 9.646, 24.294], [6.501, 1.588, 24.344], [3.0, 4.395, 24.291], [-0.534, 0.662, 20.47], [0.241, 0.678, 15.714], [3.168, 3.239, 20.644], [8.24, 4.442, 22.338], [1.45, 3.482, 18.725], [8.248, 7.163, 22.53], [8.249, 0.441, 23.916], [4.748, 9.69, 22.332], [8.173, 3.537, 18.662], [4.818, 3.606, 18.5], [4.831, 10.113, 20.253], [2.79, 8.447, 20.439], [1.25, 5.689, 23.918], [-0.467, 5.837, 20.243], [0.033, 4.515, 14.715], [8.238, 9.69, 22.332], [6.468, 3.307, 20.636], [6.497, 4.397, 24.299], [4.748, 4.441, 22.337], [4.751, 0.44, 23.918], [6.402, 2.597, 16.746], [4.73, 4.74, 20.275], [6.577, 0.611, 20.505], [2.999, 1.586, 24.344], [-0.5, 3.026, 22.818], [8.286, 9.966, 20.171], [6.622, 2.042, 18.986], [1.247, 4.437, 22.336], [9.771, 2.94, 16.674], [3.001, 8.275, 22.815], [1.25, 1.911, 22.526], [4.75, 7.162, 22.532], [1.247, 9.686, 22.331], [0.34, 6.791, 15.088], [8.269, 4.774, 20.258], [-0.503, 9.645, 24.284], [-0.5, 6.838, 24.344], [5.114, 1.432, 14.364], [4.864, 8.678, 18.886], [-0.5, 8.274, 22.814], [2.932, 0.508, 20.393], [6.5, 3.031, 22.821], [3.549, 2.041, 15.257], [6.501, 6.839, 24.346], [3.0, 3.026, 22.818], [-0.517, 3.396, 20.674], [2.973, 2.0, 18.995], [-0.499, 1.586, 24.343], [8.248, 5.692, 23.921], [4.752, 1.913, 22.532], [6.42, 5.88, 20.513], [6.482, 7.378, 19.119], [4.751, 5.69, 23.922], [8.25, 1.914, 22.53], [-0.502, 4.396, 24.289], [6.104, 8.51, 12.229], [1.469, 10.033, 16.901], [4.818, 1.076, 18.799], [1.25, 7.16, 22.528], [6.552, 8.574, 20.74], [6.499, 8.28, 22.818], [3.049, 5.846, 20.539], [3.117, 7.377, 18.945], [9.766, 9.856, 14.226], [9.309, 1.938, 13.957], [3.028, 0.915, 16.744], [1.554, 6.431, 18.684], [2.799, 8.375, 17.487], [7.619, 4.058, 14.679], [-0.503, 2.191, 18.87], [0.007, 2.744, 15.027], [1.712, 6.627, 13.498], [8.286, 4.772, 16.818], [7.49, 9.948, 10.617], [0.493, 9.14, 18.398], [1.282, 0.907, 18.559], [7.058, 1.937, 14.651], [0.83, 8.652, 15.523], [9.547, 6.751, 12.115], [-0.641, 6.292, 16.709], [-0.635, 7.324, 18.694], [4.071, 3.753, 16.012], [9.41, 7.604, 14.043], [8.031, 8.63, 18.656]]}, "run_times": ["melt and quench of 2 cells with the learned potential PET-MAD, 64 runs (167 atoms): 3,317 to 6,830 s each on 4 vCPUs (AMD EPYC).", "r²SCAN relaxation, 128 runs (167 atoms): 148 to 882 s each on 16 vCPUs (AMD EPYC, Intel Xeon).", "HSE06 single point, 4 runs (167 atoms): 535 to 853 s each on 16 vCPUs (AMD EPYC, Intel Xeon)."]}